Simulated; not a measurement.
{"formula": "Ca2Ni3ZnSi4", "space_group": "P-4m2", "property": "orbital make-up of the electronic states", "method": {"name": "r²SCAN, with Löwdin's projections of the states", "program": "our DFT code", "known_error": "In our tests on 61 crystals, our DFT code and VASP agreed within 0.05 eV on a centre and 1 point on a share nine times in ten, but another choice of orbitals often changes a share by 10 to 60% of itself, and typically moves a centre by 0.1 eV, or by 0.3 for an early metal's d and 0.7 for a metal's p."}, "notes": ["Our DFT code projects the states on free atoms' orbitals, made orthogonal by Löwdin's method, and our own script averages over energy, so counts and shares are approximate.", "A shell's centre is the mean energy of the middle 80% of its filled states, over all its element's atoms, and its marks are the means around their 10% and 90% points. Its count includes its share of the bonds, so a formally empty shell has one too.", "In our tests against measurement (in arXiv:1505.05245 and arXiv:2007.11150), r²SCAN put the d states of Zn and Cd 1.6 to 3.2 eV too high.", "Energies are from the Fermi level, and states are counted down to −12 eV, or −17 for Zn 3d and Si 3p. A shell may have gaps between its marks, so its centre is a mean and needn't be a level. Weight in a distant band can pull a mark far out, and the centre too.", "Densities of states are of both spins, and are converged to about 5%, except beside narrow peaks and in dips. Those at the Fermi level are averaged over about 0.1 eV, so beside a steep edge they take in its tail.", "The rest of the states lies in shells that aren't named, such as most elements' outer s, or in no orbital, as between the atoms. Most metals' empty p shells aren't projected on, so their neighbours' counts and shares take in part of that weight.", "The empty d shell of Ca is projected on for the shares, and not for the counts.", "The d shell of Ca is wide enough to take in part of the neighbours' states, so its weight at the Fermi level can be too high."], "values": {"filled_shells": {"Ni 3d": {"electrons_per_atom": 8.9, "centre_eV": -2.24, "lower_mark_eV": -3.7, "upper_mark_eV": -1.0}, "Zn 3d": {"electrons_per_atom": 9.9, "centre_eV": -7.68, "lower_mark_eV": -8.3, "upper_mark_eV": -7.2}, "Si 3p": {"electrons_per_atom": 3.4, "centre_eV": -3.24, "lower_mark_eV": -6.7, "upper_mark_eV": -0.6}}, "states_at_the_fermi_level_per_eV_per_atom": 0.43, "mean_states_per_eV_per_atom_in_ranges_from_the_fermi_level": {"−1.5 to 0 eV": 0.66, "−0.3 to 0 eV": 0.46, "0 to 0.3 eV": 0.37, "0 to 1.5 eV": 0.31}, "shares_at_the_fermi_level_percent": {"Si 3p": 39, "Ni 3d": 33, "Ca 3d": 16, "Zn 3d": 1, "the rest": 12}, "states_at_the_fermi_level_per_eV_per_atom_of_its_element": {"Ca 3d": 0.34, "Ni 3d": 0.47, "Zn 3d": 0.022, "Si 3p": 0.42}}, "structure": {"cell": {"a": 3.981, "c": 9.739}, "sites": [["Ca", "2g", 0, 0.5, 0.254], ["Ni", "1a", 0, 0, 0], ["Ni", "2g", 0, 0.5, 0.6208], ["Zn", "1b", 0.5, 0.5, 0], ["Si", "1c", 0.5, 0.5, 0.5], ["Si", "1d", 0, 0, 0.5], ["Si", "2g", 0, 0.5, 0.8586]], "relaxed_in": "r²SCAN", "starting_structure": "a calculated one from the Alexandria database"}, "ground_state": {"method": "r²SCAN", "program": "our DFT code", "energy_above_hull_meV_per_atom": 26, "magnetic_order": "none"}, "notes_on_the_results": {"notes": ["Within 1.5 eV of the Fermi level the density of states, per eV and atom and averaged over about 0.1 eV, is highest (0.84) at the lower end of that range. Within 1.5 eV of the Fermi level it is lowest (0.26) at +1.40 eV."]}, "run_times": {"this_property": ["Our DFT code, r²SCAN single point with density of states, 2 runs (10 atoms, 324 k-points, 2,023-point k-mesh for the density of states): 22 to 23 s each on 16 vCPUs (AMD EPYC).", "Of these, the runs added for the analysis of the shells (methods run: r²SCAN) used 6.1 vCPU-minutes.", "Of these, the runs added for the analysis of the Fermi level (methods run: r²SCAN) used 5.9 vCPU-minutes.", "A calculation may also rest on runs that weren't added for it."]}}